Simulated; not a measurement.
{"formula": "Y3NbO7", "space_group": "C222_1", "property": "electronic permittivity and Born charges", "method": {"name": "HSE06 perturbation theory, with the ions held, on the structure from r²SCAN", "program": "dft", "known_error": "In our tests of HSE06 on 19 crystals without moments, the electronic permittivity was typically 2% from the measured one, and at worst 35% too low."}, "notes": ["Those differ slightly, which adds to the error of any difference between the runs, and can by itself fail a check.", "The indices and the reflectance, at normal incidence, hold well below the gap and above the vibrations, and the polarisability is by Clausius and Mossotti's relation. A single permittivity is a mean over directions, and the single index and the reflectance follow from the mean electronic permittivity. The principal indices are listed lowest first, and the birefringence is their spread.", "Tensors have x along a and y in the plane of a and b, and a Born tensor is that of the atom at its site's listed position, with a row for each direction of the field. An element's sites are numbered in the structure's order.", "The structure's stability wasn't tested in HSE06.", "The remaining notes are on the crystal's structure and ground state.", "In a wide-gap oxide of Ti, V, Nb, Ta, Mo or W, the gap in r²SCAN is typically 0 to 15% below the measured edge of absorption, by our tests."], "caution": "Some of these results are doubtful; see the notes after them.", "structure": {"cell": {"a": 7.514, "b": 10.486, "c": 7.428}, "sites": [["Y", "4a", 0.0353, 0, 0], ["Y", "8c", 0.2322, 0.2681, 0.759], ["Nb", "4a", 0.5024, 0, 0], ["O", "4b", 0, 0.1289, 0.25], ["O", "4b", 0, 0.5691, 0.25], ["O", "4b", 0, 0.8604, 0.25], ["O", "8c", 0.1787, 0.372, 0.0447], ["O", "8c", 0.2057, 0.3769, 0.4767]], "relaxed_in": "r²SCAN", "starting_structure": "a calculated one from the Alexandria database"}, "values": {"electronic_permittivity": 4.1, "refractive_index": 2.03, "principal_refractive_indices": [1.998, 2.039, 2.04], "birefringence": 0.041, "reflectance_below_the_gap": 0.115, "electronic_polarisability_Å3_per_formula_unit": 17.8, "electronic_permittivity_tensor": [[4.16, 0, 0], [0, 4.16, 0], [0, 0, 3.99]], "born_charges_e": [{"site": "Y1", "mean": 3.73, "tensor": [[3.79, 0, 0], [0, 3.41, -0.02], [0, 0.01, 4.0]]}, {"site": "Y2", "mean": 3.96, "tensor": [[3.83, -0.2, -0.22], [0.07, 4.35, 0.03], [-0.08, -0.08, 3.69]]}, {"site": "Nb", "mean": 6.78, "tensor": [[6.97, 0, 0], [0, 6.65, 0.37], [0, 1.18, 6.71]]}, {"site": "O1", "mean": -2.54, "tensor": [[-2.8, 0, 0.15], [0, -2.4, 0], [0.18, 0, -2.43]]}, {"site": "O2", "mean": -2.8, "tensor": [[-1.59, 0, 0.06], [0, -2.04, 0], [0.04, 0, -4.77]]}, {"site": "O3", "mean": -2.59, "tensor": [[-2.82, 0, 0.21], [0, -2.7, 0], [0.15, 0, -2.24]]}, {"site": "O4", "mean": -2.61, "tensor": [[-2.64, 1.44, -0.29], [1.38, -3.01, 0.3], [-0.36, 0.39, -2.16]]}, {"site": "O5", "mean": -2.64, "tensor": [[-2.97, 0.92, 0.1], [0.86, -2.79, -0.12], [0.28, -0.31, -2.17]]}]}, "ground_state": {"method": "r²SCAN", "program": "dft", "energy_above_hull_meV_per_atom": 7, "magnetic_order": "none"}, "notes_on_the_results": {"notes": ["The field's k-mesh was a little too coarse. So HSE06's response is corrected by two thirds of the change that r²SCAN shows from that mesh to a converged one, since HSE06's electronic permittivity changed by about that share in our tests. Uncorrected, the mean electronic permittivity is 4.03."]}, "run_times": {"this_property": ["HSE06 single point (22 atoms, 8 k-points): 16 s on 16 vCPUs (AMD EPYC).", "HSE06 DFPT permittivity and Born charges with their ground state (22 atoms, 8 k-points): 6.4 min on 16 vCPUs (AMD EPYC).", "r²SCAN DFPT permittivity and Born charges with their ground state (22 atoms, 8 k-points): 1.8 min on 4 vCPUs (AMD EPYC).", "r²SCAN DFPT permittivity and Born charges with their ground state (22 atoms, 36 k-points, further k-points of its own for the field's response): 19 s on 16 vCPUs (AMD EPYC).", "Together these used 2.0 vCPU-hours."]}}